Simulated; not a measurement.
{"material": "amorphous Al₈₀B₂₀ oxide", "family": "silicate glasses and oxynitrides", "design": {"base": "Al", "second": "B", "second_percent": 20, "third": null, "third_percent": 0, "fourth": null, "fourth_percent": 0, "nitrogen": 0}, "nominal_atomic_percent": {"Al": 32.0, "B": 8.0, "O": 60.0}, "method": "The learned potential PET-MAD-S 1.6 cooled 6 melts of about 100 atoms (starting temperature 3400 to 4000 K) at 93 to 110 K/ps, with its pressure corrected to DFT's, to 45% of their starting temperature, and then to 300 K in a few ps. r²SCAN+rVV10 then relaxed each glass's atoms and volume at 0 K. Springs kept the hot anions from pairing. So fast a quench leaves more disorder than a real glass has, and the composition may really crystallise or unmix. VASP then calculated the cells in r²SCAN+rVV10 at one k-point, without spin. A cell counts as relaxed if no force is over 0.15 eV/Å. A learned potential proposes how the ions follow a strain or a field, and directions in which it slides are pinned. That can leave one cell's modulus a fifth too high. The moduli are Voigt's averages, an upper bound. Neighbours are counted within 1.32 times the cation's usual distance to its three nearest anions, and their means are over the cations. The mean bond length averages each kind of bond's median. The formation energy is from the elements' crystals and molecules, whose runs had their own cutoff and k-meshes, with no correction. The electrons' responses are plain r²SCAN's. The spectrum is of independent electrons on a finer mesh, with the empty bands raised by HSE06's shift. Tauc's line is fitted where α is 30,000 to 200,000 per cm, and no gap is given where it ends well below the cells' lowest transitions. The index is at 633 nm, from ε∞ in a finite field, with that spectrum's dispersion.", "check_against_measurements": {"summary": "Against measurements on dense films and bulk glasses of oxides and oxynitrides, this method's mean error, and its root-mean-square error in a change, were: density 1% low and 5% (45 cases); Young's modulus 18% low and 21% (29 cases); index 1% high and 3% (34 cases); dielectric constant κ 3% low and 37% (76 cases); Tauc gap 13% low and 23% (31 cases, and 1 with no value). Over amorphous materials of all sorts, they were 1% high and 2% for 50 bond lengths, and 1% high and 13% for 53 coordination numbers. No formation energy or thermal conductivity was compared.", "properties": {"density": {"bar": "met", "least_change_taken_as_resolved": "12%"}, "Young's modulus": {"bar": "missed, with an error in a change of 21% (23% among films), against a bar of 11% and 64% for predicting no change", "least_change_taken_as_resolved": "26%"}, "refractive index": {"bar": "missed, with an error in a change of 4.1% among films, against a bar of 3.5% and 19% for predicting no change", "least_change_taken_as_resolved": "7%"}, "dielectric constant κ": {"bar": "missed, with an error in a change of 37% (45% among films), against a bar of 15% and 90% for predicting no change", "least_change_taken_as_resolved": "45%"}, "Tauc gap": {"bar": "missed, with an error in a change of 23%, against a bar of 9% and 39% for predicting no change", "least_change_taken_as_resolved": "26%"}, "mean bond length": {"bar": "missed, with an error in a change of 2.7% among films, against a bar of 2% and 22% for predicting no change", "least_change_taken_as_resolved": "4%"}, "mean coordination number": {"bar": "missed, with an error in a change of 13% (15% among films), against a bar of 10% and 69% for predicting no change", "least_change_taken_as_resolved": "17%"}}}, "density_g_per_cm3": {"mean": 3.036, "standard_error": 0.044, "cells": 6}, "youngs_modulus_gpa": {"mean": 152.414, "standard_error": 6.072, "cells": 6}, "refractive_index": {"mean": 1.65, "standard_error": 0.008, "cells": 4}, "static_dielectric_constant": {"mean": 7.645, "standard_error": 0.174, "cells": 4}, "tauc_gap_ev": {"mean": 5.916, "standard_error": 0.029, "cells": 4}, "mean_coordination": {"mean": 4.362, "standard_error": 0.037, "cells": 6}, "mean_bond_length_angstrom": {"mean": 1.754, "standard_error": 0.005, "cells": 6}, "formation_energy_ev_per_atom": {"mean": -3.073, "standard_error": 0.004, "cells": 6}, "reuss_lower_bound_on_youngs_modulus_gpa": 144.402, "neighbours": {"Al": {"O": {"number": 4.635, "median_distance_angstrom": 1.818}}, "B": {"O": {"number": 3.271, "median_distance_angstrom": 1.395}}, "O": {"Al": {"number": 2.472, "median_distance_angstrom": 1.818}, "B": {"number": 0.436, "median_distance_angstrom": 1.395}}}, "spectrum": {"note": "Near and below the gap it includes the defect states that so fast a quench leaves.", "photon_energy_ev": [4.9, 5.4, 5.9, 6.4, 6.9, 7.4, 7.9, 8.4, 8.9], "epsilon_2": [0.0, 0.002, 0.016, 0.066, 0.169, 0.38, 0.556, 0.782, 1.024]}, "notes_on_the_results": {"remarks": ["HSE06's highest filled and lowest empty levels at Γ, which may be a defect's, lie 5.47, 5.54, 5.43, 5.74 eV apart in the cells. It puts the six levels on each side of the gap 1.14 eV further apart, on average, than r²SCAN does.", "Tauc's line is fitted to the cells' mean r²SCAN spectrum of independent electrons, raised by that much, where α is 30,000 to 200,000 cm⁻¹. α first reaches 10,000 cm⁻¹ at 6.40 eV and 100,000 cm⁻¹ at 7.80 eV.", "The cells' own indices are 1.639, 1.642, 1.643, 1.674, and those cells' mean density is 2.988 g/cm³."]}, "run_times": ["melt and quench on the learned potential PET-MAD-S 1.6, 4 runs (100 atoms): 6,317 to 7,640 s each on 4 vCPUs (AMD EPYC).", "r²SCAN+rVV10 relaxation in VASP, 6 runs (100 atoms): 160 to 390 s each on 16 vCPUs (AMD EPYC, Intel Xeon).", "r²SCAN response to a field in VASP, 4 runs (100 atoms): 339 to 962 s each on 16 vCPUs (AMD EPYC, Intel Xeon).", "r²SCAN+rVV10 force constants in VASP, 4 runs (100 atoms): 320 to 646 s each on 16 vCPUs (AMD EPYC, Intel Xeon).", "r²SCAN+rVV10 elastic constants in VASP, 6 runs (100 atoms): 412 to 777 s each on 16 vCPUs (AMD EPYC, Intel Xeon).", "HSE06 levels in VASP, 4 runs (100 atoms): 80 to 112 s each on 16 vCPUs (AMD EPYC, Intel Xeon).", "r²SCAN optical spectrum in VASP, 4 runs (100 atoms): 233 to 402 s each on 16 vCPUs (AMD EPYC, Intel Xeon).", "melt and quench on the learned potential PET-MAD-S 1.6 (with VASP's single points, to correct its pressure), 2 runs (100 atoms): 4,988 to 5,080 s each on 4 vCPUs (Intel Xeon)."]}